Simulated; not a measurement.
{"property": "capture of carriers at a defect's level", "host": "Hf₀.₅Zr₀.₅O₂ in hafnia's polar orthorhombic form, with Hf and Zr in alternate (001) planes", "formula": "HfZrO4", "space_group": "Pc", "defect": "Mg on a site of Hf next to an interstitial H", "symbol": "Mg_Hf–H_i", "level": "(+1/0)", "series": ["Capture at the levels of Mg_Hf–H_i in Hf₀.₅Zr₀.₅O₂ in hafnia's polar orthorhombic form, with Hf and Zr in alternate (001) planes", "Capture at the (+1/0) level of Mg_Hf in Hf₀.₅Zr₀.₅O₂ in hafnia's polar orthorhombic form, with Hf and Zr in alternate (001) planes, alone and with a neighbouring defect", "Capture at the (+1/0) level of H_i in Hf₀.₅Zr₀.₅O₂ in hafnia's polar orthorhombic form, with Hf and Zr in alternate (001) planes, alone and with a neighbouring defect"], "method": "Every value is calculated by DFT, and not measured, in our plane-wave PAW DFT code. Each is under its method's name: the screened hybrid HSE06; DD-r²SCAN, which is r²SCAN with a share of 1/ε∞ = 0.205 of unscreened exact exchange; the middle-range hybrid HISS; or plain r²SCAN, whose gap is too narrow. The cell has 144 sites, on r²SCAN's lattice, with one mean-value k-point and smooth cutoffs centred on 510 eV (HSE06 and HISS) and 540 eV (DD-r²SCAN and r²SCAN). Each charge's start came from a search of many sites, shapes and spins in r²SCAN and HSE06, on an earlier build. HSE06 relaxed those starts. To find two states that a downhill path joins, one charge's structure is then given the other charge and relaxed. Each method relaxed both states at those spins, and followed each along the line through the minima, with closed shells kept unpolarised. Lower electronic states were searched for at both minima's structures, and not at the other points. The points take a looser SCF tolerance than the default, which moved a test's energy by under 0.2 meV. Where the carrier leaves its orbital on the defect, the difference of the two curves is extended as a straight line. Levels have Kumagai and Oba's correction (Phys. Rev. B 89, 195205), and count from that method's own band edges. The ions beyond the cell are added, as a second vibration that a point charge displaces, to the relaxation energies, Huang–Rhys factors, light, barriers and cross-sections. Cross-sections follow Alkauskas, Yan and Van de Walle (Phys. Rev. B 90, 075202), on each method's anharmonic curves. All take HSE06's electron–phonon coupling with the bands within 26 meV of the edge, uncorrected for the cell's charge, and a point charge's Sommerfeld factor at HSE06's harmonic mean mass. That analysis is by our own code. There is no spin–orbit coupling, dispersion term, vibrational entropy or narrowing of the gap by vibrations.", "lab_check": {"result": "This kind missed most of the marks that were set before it was compared with measurements. Only its levels passed. The figures are HSE06's, mostly for Si, Ge and GaN, and no gate oxide or silicon nitride was checked.", "levels": "Passed in HSE06 and DD-r²SCAN, and missed in the other two. 55 of 57 were found, and missed by 0.13 eV on average (10% of the gap), and by up to 0.67. DD-r²SCAN's missed by 0.13, HISS's by 0.18 and r²SCAN's by 0.28. Differences within a host missed by 0.14 eV, which is 90% of their mean size, though those over 0.2 eV had the right sign in 93% of pairs. The only three in oxides (Ga₂O₃ and ZnO) were all about 0.4 eV too shallow (34 to 71% of their depth). HSE06's gaps of GaN and AlN are 8% too narrow, and the other hybrids' 5 to 16% too wide. Oxides' gaps may be further off.", "relaxation_energies": "Missed. 20 were too large by 0.17 eV on average (53% of the measured mean), as an offset and not a factor, and the other hybrids' were larger still. In GaN about 0.07 eV of that comes from how the measured ones are defined. Changes within a host were good to 28%, and those over 0.1 eV had the right sign in 96% of pairs. Ten phonon energies were 37% too low, largely as they leave out the ions beyond the cell.", "light": "Missed. All 16 energies were too low, by 0.45 eV on average (17%; DD-r²SCAN's missed by 12% and HISS's by 11%) and by up to 1.3 in ZnO, though changes over 0.2 eV within a host all had the right sign. Ten widths in GaN were within 11% on average, but their order was unreliable.", "cross_sections": "Missed badly. 30 of 44 got a value. The 16 that release under three times their relaxation energy were off by a median factor of 10, and by up to 10⁵. The other 14 were off by a median factor of about 6,000, and by up to 10¹⁰ or more, nearly all too low, as were all 7 at attractive centres.", "barriers": "Missed. The cross-sections' own had a value for only 11, which missed by 0.02 eV on average, or as much as their size. Of the 16 classical barriers on the curves, 8 were under 0.1 eV, and the rest were 0.12 to 2.3 eV. So a high barrier or a small cross-section here doesn't show that the real capture is slow."}, "known_error": "A random sample, of 69 levels of 25 defects, was repeated in HSE06 in a cell about twice as large, at one k-point. In gaps over 2 eV the levels moved by 0.3% of the gap on average, the relaxation energies by 1.5% of their mean and the barriers by 5% of theirs. In narrower gaps those were 1.3%, 7% and 27%, the last mostly in a few cases. Cross-sections typically moved under twofold, but at worst by over 10⁵ (in Ge). By the later, fuller set of those repeats, about one in nine distances between the minima, and one in seven Huang–Rhys factors, moved by 10% or more. Searching 26 crossings in all coordinates changed their barriers by about 20% of their mean, and lowered 5 by over 0.1 eV. In a small cell, VASP's HSE06 repeated 172 sums of the two relaxation energies to 0.3% of their mean in the wider gaps, and to 0.5% in the narrower. In one more it ended in another electronic state, and was 55% higher. A barrier that rests on an extended curve is rough. Searching 61 defects again, with three times the random moves, found a lower state at 7 of their 183 stable charges (4%).", "definitions": "Q is the mass-weighted distance along the straight line from the higher charge's minimum (x = 0) to the lower's (x = 1). A charge's relaxation energy is its energy at the other's structure above its own minimum. Its phonon energy is from the cell's curvature along Q about that minimum, and its Huang–Rhys factor counts the phonons in its relaxation. A barrier on the curves is the least classical energy at which the two states meet, with the carrier at its band's edge. Tunnelling or a crossing off the line can make a real activation energy far lower, and a repulsive centre's field adds to it. Marcus's is (released − λ)²/4λ, for the mean relaxation energy λ, where the two are within twofold. A capture is inverted if it releases more than the final charge's relaxation energy. Light's energies are vertical ones, between the level and that band's edge. They're given where they lie in the gap and both charges keep the carrier on the defect, and don't show that it glows. A width is at half height, for a Gaussian. It takes one vibration along the line for all those in the cell, and so is narrower than they would give wherever soft and stiff ones both take part. A cross-section is for direct capture by many phonons alone, into one final structure, and is the coefficient over √(3kT/m), with the density-of-states mass. It leaves out capture through excited or hydrogen-like states, other vibrations, Auger capture and light, so a real one can be far larger. The carrier is taken to be in its band, though many oxides trap holes by themselves. A host's atom between the sites, with an empty site beside it, has sometimes just swung aside by about 1 Å, with its bonds whole. A small v is a vacancy.", "notes_with_values_in_HSE06_unless_they_name_another_method": ["In this host HSE06 traps a hole with no defect, about 0.35 eV from its band's edge. So a defect binds one only by as much as its level is deeper than that.", "Some of these results are doubtful; see the notes after them."], "band_gap_eV": {"HSE06": 5.62, "DD-r²SCAN": 6.33, "HISS": 6.49, "r²SCAN": 4.47}, "level_above_valence_band_eV": {"HSE06": 1.69, "DD-r²SCAN": 1.8, "HISS": 2.18, "r²SCAN": 0.64}, "distance_between_the_minima_u½Å": {"HSE06": 5.67, "DD-r²SCAN": 5.61, "HISS": 5.7, "r²SCAN": 5.44}, "longest_move_of_an_atom_Å": {"HSE06": 0.97, "DD-r²SCAN": 0.96, "HISS": 0.99, "r²SCAN": 0.92}, "part_of_each_relaxation_energy_from_ions_beyond_the_cell_eV": 0.29, "states": [{"charge": 1, "net_spin_μB": 0, "structure_in_HSE06": "One Mg lies 0.44 Å from a 7-fold site of Hf, with 7 O at 1.98 to 2.57 Å and 1 H at 2.19 Å. One H lies between the sites, with 1 O at 0.97 Å. Those two atoms are 2.19 Å apart. Of the host's other atoms, these have drawn together: O–O from 2.72 to 1.46 Å. Of the host's other atoms, these have drawn apart: O–Hf from 2.14 to 3.28 Å.", "relaxation_is_a_rough_one_from_an_extended_curve_in": "HSE06 and HISS", "relaxation_energy_eV": {"HSE06": 3.16, "DD-r²SCAN": 3.01, "HISS": 3.93, "r²SCAN": 1.53}, "phonon_energy_meV": {"HSE06": 76, "DD-r²SCAN": 76, "HISS": 83, "r²SCAN": 68}, "Huang_Rhys_factor": {"HSE06": 41.0, "DD-r²SCAN": 39.0, "HISS": 47.0, "r²SCAN": 22.0}}, {"charge": 0, "net_spin_μB": 1, "structure_in_HSE06": "One Mg lies on a 7-fold site of Hf, with 7 O at 2.05 to 2.36 Å and 1 H at 2.14 Å. One H lies between the sites, with 1 O at 0.98 Å. Those two atoms are 2.14 Å apart.", "relaxation_is_a_rough_one_from_an_extended_curve_in": "HSE06, DD-r²SCAN, HISS and r²SCAN", "relaxation_energy_eV": {"HSE06": 4.29, "DD-r²SCAN": 4.52, "HISS": 4.88, "r²SCAN": 3.98}, "phonon_energy_meV": {"HSE06": 34, "DD-r²SCAN": 35, "HISS": 37, "r²SCAN": 31}, "Huang_Rhys_factor": {"HSE06": 120.0, "DD-r²SCAN": 120.0, "HISS": 130.0, "r²SCAN": 120.0}}], "electron_capture": {"reaction": "Mg_Hf–H_i(+1) + e⁻ → Mg_Hf–H_i(0)", "centre": "attractive", "energy_released_eV": {"HSE06": 3.93, "DD-r²SCAN": 4.53, "HISS": 4.31, "r²SCAN": 3.83}, "barrier_rests_on_an_extended_curve_in": "HSE06, DD-r²SCAN, HISS and r²SCAN", "barrier_on_the_curves_eV": {"HSE06": 0.01, "DD-r²SCAN": 0.0, "HISS": 0.03, "r²SCAN": 0.0}, "Marcus's_barrier_eV": {"HSE06": 0.0, "DD-r²SCAN": 0.04, "HISS": 0.0}, "no_cross_section": "No usable electron–phonon coupling was obtained."}, "hole_capture": {"reaction": "Mg_Hf–H_i(0) + h⁺ → Mg_Hf–H_i(+1)", "centre": "neutral", "energy_released_eV": {"HSE06": 1.69, "DD-r²SCAN": 1.8, "HISS": 2.18, "r²SCAN": 0.64}, "Marcus's_barrier_eV": {"HSE06": 0.28, "DD-r²SCAN": 0.26, "HISS": 0.28}, "no_cross_section": "No usable electron–phonon coupling was obtained."}, "agreement_between_methods": {"the_level_lies": {"in the gap's lower half": "HSE06, DD-r²SCAN, HISS and r²SCAN"}, "the_lower_barrier_on_the_curves_is": {"the electron's": "HSE06, DD-r²SCAN, HISS and r²SCAN"}, "the_electron's_capture_is": {"not inverted": "HSE06, HISS and r²SCAN", "inverted": "DD-r²SCAN"}, "the_hole's_capture_is": {"not inverted": "HSE06, DD-r²SCAN, HISS and r²SCAN"}, "range_of_λ_among_the_hybrids_as_percent_of_its_mean": 17}, "atoms_in_HSE06": {"orbital_that_takes_the_carrier": "By Löwdin's projections at x = 0.44 and one k-point, which can make like atoms differ, it has 47% on O3 (mostly p) and 35% on O8 (mostly p), and 2% on the half of the atoms that is furthest from the defect.", "bonds_and_near_distances_that_change_most_Å_from_+1_to_0": ["O8–O3 1.461 → 2.647", "O3–Hf1 3.275 → 2.273", "Zr5–O8 2.889 → 3.173", "Zr4–O8 2.329 → 2.099", "O8–Mg1 2.351 → 2.124", "O1–Mg1 2.566 → 2.357"], "columns": "atom | place at x = 0, in Å from the defect's middle | move to x = 1, in Å | moments at x = 0 and 1, in μB | Bader charges likewise", "nearest_atoms": ["Mg1 | 0.14 0.40 -1.01 | 0.12 -0.26 -0.02 | 0.00 0.01 | 1.76 1.77", "H1 | -0.14 -0.40 1.01 | -0.01 0.01 0.00 | 0.00 0.00 | 0.59 0.60", "O1 | 0.63 -0.99 1.09 | -0.02 0.00 -0.09 | 0.00 0.00 | -1.34 -1.36", "O2 | -1.20 0.95 0.38 | 0.02 -0.03 -0.02 | 0.00 0.00 | -1.43 -1.42", "O3 | 0.23 -1.43 -1.76 | -0.95 -0.16 0.10 | 0.00 0.79 | -0.76 -0.88", "O4 | 1.32 1.40 -2.28 | -0.02 0.03 0.04 | 0.00 0.00 | -1.44 -1.43", "O5 | 1.44 1.34 0.34 | 0.01 0.00 0.02 | 0.00 0.00 | -1.42 -1.41", "O6 | -1.44 1.04 -2.24 | 0.00 -0.01 -0.01 | 0.00 0.01 | -1.41 -1.39", "O7 | -1.88 -1.73 0.84 | -0.05 -0.03 0.08 | 0.00 0.00 | -1.38 -1.37", "O8 | 1.67 -1.21 -1.76 | 0.20 0.14 0.05 | 0.00 0.04 | -0.80 -1.38", "Zr1 | -0.21 -2.84 1.67 | 0.01 0.01 0.00 | 0.00 0.00 | 2.75 2.74", "O9 | -1.42 0.96 2.90 | 0.01 -0.01 -0.01 | 0.00 0.00 | -1.39 -1.39", "Zr2 | 2.50 0.01 1.62 | 0.01 0.01 0.00 | 0.00 0.00 | 2.75 2.74", "Zr3 | -2.79 -0.02 1.61 | 0.00 -0.01 -0.01 | 0.00 0.00 | 2.75 2.73", "Zr4 | 2.47 0.04 -3.56 | -0.02 -0.08 0.12 | 0.00 0.00 | 2.75 2.75", "O10 | -3.21 -1.06 -1.64 | -0.06 0.00 0.00 | 0.00 0.07 | -1.38 -1.35", "Hf1 | -2.60 -2.79 -0.81 | 0.09 0.02 -0.06 | 0.00 0.00 | 2.75 2.77", "Zr5 | -0.03 -2.71 -3.55 | -0.10 -0.02 0.02 | 0.00 0.00 | 2.74 2.73", "Hf2 | 2.82 -2.83 -0.92 | -0.05 0.14 -0.04 | 0.00 0.00 | 2.78 2.77"]}, "curves_in_HSE06": {"columns": "x | Q in u½Å | the cell's energy in eV above its own minimum, of Mg_Hf–H_i(+1) | of Mg_Hf–H_i(0). Brackets mark a point that the curve leaves out, as one charge's electrons are changing their state there or before it, and a dash one that wasn't obtained.", "points": ["-0.27 | -1.55 | 2.665 | –", "-0.22 | -1.23 | 1.453 | –", "-0.16 | -0.88 | 0.636 | –", "-0.10 | -0.58 | 0.247 | (4.054)", "0.00 | 0.00 | 0.000 | (3.740)", "0.11 | 0.63 | 0.183 | 2.823", "0.22 | 1.26 | 0.591 | 1.879", "0.33 | 1.89 | 1.078 | 1.206", "0.44 | 2.52 | 1.557 | 0.765", "0.56 | 3.15 | 1.971 | 0.483", "0.67 | 3.78 | 2.284 | 0.297", "0.78 | 4.41 | 2.485 | 0.158", "0.89 | 5.04 | (2.591) | 0.048", "1.00 | 5.67 | (2.652) | 0.000", "1.20 | 6.80 | (2.854) | 0.214", "1.33 | 7.52 | (3.202) | 0.633", "1.46 | 8.30 | (3.954) | 1.455", "1.59 | 9.00 | – | 2.683"]}, "host_crystal": {"primitive_cell_Å": ["0.0000 5.0511 0.0000", "-0.0077 0.0000 5.0781", "5.2654 0.0000 -0.0080"], "supercell_matrix": [[-2, 1, -1], [1, -2, -1], [-1, -2, 1]], "nearest_image_Å": 12.5, "means_over_directions_in_r²SCAN": {"optical_permittivity": 4.88, "static_permittivity": 23.6, "mean_longitudinal_optical_phonon_meV": 83}, "masses_of_one_band_and_valley_in_HSE06": {"electron": {"density_of_states": 1.8, "harmonic_mean": 1.8}, "hole": {"density_of_states": 2.5, "harmonic_mean": 1.7}}}, "notes_on_the_results": {"notes_with_values_in_HSE06_unless_they_name_another_method": ["At the other charge's structure Mg_Hf–H_i(+1) has a lower electronic state than the one whose values are given: by 1.08 eV in DD-r²SCAN (net spin 2 μB) and 0.42 eV in r²SCAN (net spin 2 μB).", "Mg_Hf–H_i(0) is never the lowest charge (a negative U), by at least 0.40 eV: +1 and -1 are equal at 1.29 eV from the valence band's edge.", "When the search's Mg_Hf–H_i(+1), which is 0.42 eV above the lowest, was given an electron, it relaxed to a state 0.19 eV above the lowest Mg_Hf–H_i(0).", "In HSE06, DD-r²SCAN, HISS and r²SCAN an atom moves by over 0.6 Å, so one straight vibration describes the change only roughly.", "In DD-r²SCAN the relaxation energy of Mg_Hf–H_i(+1) is from a calculated point that the curves leave out, where the carrier has partly spread. The extended curve passes above it, at 3.34 eV, since the spreading lowers that point and the extension can overshoot.", "In r²SCAN the relaxation energy of Mg_Hf–H_i(+1) is from a calculated point that the curves leave out, where the carrier has partly spread. The extended curve passes above it, at 2.09 eV, since the spreading lowers that point and the extension can overshoot."]}, "run_times": ["HSE06 relaxation and search for lower electronic states in our DFT code, 4 runs (145 atoms): 36 to 46 s each on one H100.", "HSE06 in our DFT code: both charges' relaxations, the points of both curves, and the searches for lower electronic states (145 atoms): 381 s on one H100.", "HSE06 relaxation of the perfect supercell, and band edges in the primitive cell, in our DFT code (144 atoms): 24 s on one H200.", "HSE06 electron–phonon couplings with the band edges in our DFT code (145 atoms): 67 s on one H100.", "DD-r²SCAN in our DFT code: both charges' relaxations, the points of both curves, and the searches for lower electronic states (145 atoms): 362 s on one H100.", "DD-r²SCAN relaxation of the perfect supercell, and band edges in the primitive cell, in our DFT code (144 atoms): 24 s on one H200.", "HISS in our DFT code: both charges' relaxations, the points of both curves, and the searches for lower electronic states (145 atoms): 488 s on one H100.", "HISS relaxation of the perfect supercell, and band edges in the primitive cell, in our DFT code (144 atoms): 34 s on one H200.", "r²SCAN in our DFT code: both charges' relaxations, the points of both curves, and the searches for lower electronic states (145 atoms): 1,568 s on 32 vCPUs (AMD EPYC 9755).", "r²SCAN relaxation of the perfect supercell, and band edges in the primitive cell, in our DFT code (144 atoms): 17 s on 32 vCPUs (AMD EPYC)."]}